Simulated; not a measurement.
{"step": "IrF4* → IrF3* + F*", "face": "Ir(111)", "about": "Part of a network of reactions for the thermal atomic layer deposition of Ir on itself. The slab was cut from the crystal at rev-vdW-DF2's lattice (a = 3.859 Å), and is 11.1 Å thick, with its lowest 67% of atoms held. In rev-vdW-DF2's tests of this slab with Cl, CO and an adatom, a finer k-mesh than the energies' moved an energy of adsorption by up to 0.02 eV (1.0%), a wider cell (where the site was the same) by 0.05 eV (2.3%), and more held layers by 0.06 eV (2.9%), where the percentages are of those energies' mean size.", "method": "Plane-wave PAW DFT in our DFT code. rev-vdW-DF2 made the structures and vibrations, from starts that learned potentials proposed, and r²SCAN+rVV10, optB88-vdW and RPBE are single points on those structures. optB88-vdW is close kin to rev-vdW-DF2, so their agreement shows little, and RPBE has no dispersion, so it binds large fragments too weakly. A star marks what is adsorbed. Each fragment is alone in its cell on a clean face, where a film that grows is crowded and rough. Energies are electronic, with no zero-point energy unless they say so. The slab is Ir96, with its lowest 64 atoms held, in a cell of 1.03 nm² by 27.5 Å, with a dipole correction. Its k-mesh is 2×2 shifted for structures and 3×3 shifted for energies, which are extrapolated from a Gaussian smearing of 0.2 eV. Each energy had a search for lower electronic states. rev-vdW-DF2's also tested for a magnet, and the other methods have spin only where it found one. Wavenumbers are with the slab held still, so by the reduced mass the stretch of a bond to one of its atoms is too low, by up to about half where that atom is much the lighter. Reactants and products are each at their lowest found, and apart, from runs that aren't among those timed here. Atoms count as bonded within 1.22 times the sum of their covalent radii plus 0.1 Å, and hollows of different stacking aren't told apart.", "search": "The learned potential PET-MAD began 18 scans and 40 guesses with the bonds half made, and refined the lowest, which it also tried at 24 other places. DFT tried 3 of the lowest paths, and a lower one may exist. Moves between sites and conformers are taken to be faster than the step. One calculator jumped between all these structures, which is the likely cause of any warning on its trajectory's energy.", "known_errors": ["Against 15 barriers of small molecules on Ru, Rh, Ir and NiAl, derived from measurements (three are those of functionals that match molecular beams, one of them RPBE), the mean absolute error was 0.41 eV (46% of the mean size) in rev-vdW-DF2, 0.50 (55%) in r²SCAN+rVV10, 0.35 (39%) in optB88-vdW and 0.16 (18%) in RPBE. On average rev-vdW-DF2 put the 7 from the gas 0.56 eV (77%) too low, the 5 splittings on the surface 0.29 eV (31%) too low and the 3 recombinations 0.28 eV (22%) too high. In rev-vdW-DF2, 29 differences between them of over 0.2 eV (0.87 on average) were 58% off, and 86% had the right sign. So rev-vdW-DF2 missed our pass mark (0.2 eV and 25%, with differences under 50% off and 85% right in sign). RPBE met it. Trends between faces are barely tested. No measured case had a halogen, a precursor or a large ligand, or was on Mo or a silicide.", "In all 26 whole reactions that were checked against tabulated enthalpies (of metal halides, carbonyls and RuO₄), all four methods put the way from the gaseous precursor to the film too far uphill, by a mean 1.6 to 1.9 eV a molecule (47% to 57% of the mean size). Their spread doesn't show this error, and how it's shared among the steps is unknown.", "A random 162 steps were searched again on PET-MAD alone, about three times as hard and from another seed. In rev-vdW-DF2 its top was over 0.1 eV lower (about 14% of a typical barrier) in 24, and that much higher in 11. Only 10 of the lower ones were converged saddles that lead to the products, and those were at most 0.5 eV lower.", "As a test of the program alone, VASP made r²SCAN+rVV10 single points on the same structures for 1099 steps of smaller fragments without spin. Its barriers differed from our DFT code's by a mean 0.004 eV (0.6% of their mean size), and by at most 0.03."], "outcome": "The top is a saddle that was converged on DFT's forces, with a negative curvature along its mode. DFT relaxations from its two sides gave the structures before and after it. Those could stop at 0.05 eV/Å, so either may be a shelf and no true minimum.", "top_above_the_reactants_eV": {"rev-vdW-DF2": 0.3, "r²SCAN+rVV10": 0.27, "optB88-vdW": 0.33, "RPBE": 0.32, "range": "0.06 eV, 20% of their mean size (0.06 eV without RPBE)"}, "reaction_energy_eV": {"rev-vdW-DF2": -0.56, "r²SCAN+rVV10": -0.58, "optB88-vdW": -0.51, "RPBE": -0.63, "range": "0.12 eV, 21% of their mean size (0.07 eV without RPBE)", "signs": "agree"}, "rates": {"about": "By transition-state theory, at kT/h over the highest in free energy of the top and the two sides, with no tunnelling, diffusion or count of equivalent paths. Where two fragments meet, a constant is per site, and is to be multiplied by both coverages. The adsorbate's atoms vibrate harmonically on a rigid slab, with imaginary modes and those under 50 cm⁻¹ raised to that, which understates the entropy of what is loosely bound.", "°C": [200, 300, 400], "forward": {"rev-vdW-DF2_zero_point_change_to_the_top_eV": -0.02, "rev-vdW-DF2_prefactor_over_the_top_at_300_°C_per_s": "1.7e+12", "log10_rate_constant_per_s": {"rev-vdW-DF2": [9.2, 9.7, 10.1], "r²SCAN+rVV10": [9.5, 10.0, 10.4], "optB88-vdW": [8.9, 9.5, 9.9], "RPBE": [8.9, 9.5, 9.9], "range": [0.6, 0.5, 0.5], "range_without_RPBE": [0.6, 0.5, 0.5]}}, "backward": {"rev-vdW-DF2_zero_point_change_to_the_top_eV": -0.01, "rev-vdW-DF2_prefactor_over_the_top_at_300_°C_per_s": "1.5e+12", "log10_rate_constant_per_s": {"rev-vdW-DF2": [3.2, 4.8, 5.9], "r²SCAN+rVV10": [3.2, 4.8, 5.9], "optB88-vdW": [3.3, 4.9, 6.0], "RPBE": [2.2, 3.9, 5.1], "range": [1.1, 1.0, 0.9], "range_without_RPBE": [0.1, 0.1, 0.1]}}}, "in_rev-vdW-DF2": {"apart": {"IrF4*": "Ir to 2 Ir; F to 1 Ir (×2)", "IrF3*": "Ir to 2 Ir; F to 1 Ir (×2)", "F*": "F to 1 Ir"}, "along_the_path": {"before": {"eV_against_the_top_on_the_structures_mesh": -0.2, "parting_Ir1–F2_Å": 1.99, "bonded": "Ir to 2 Ir; F to 1 Ir (×3)"}, "top": {"eV_against_the_top_on_the_structures_mesh": 0.0, "parting_Ir1–F2_Å": 2.14, "bonded": "Ir to 2 Ir; F to 1 Ir (×3)"}, "after": {"eV_against_the_top_on_the_structures_mesh": -0.78, "parting_Ir1–F2_Å": 4.09, "bonded": "Ir to 2 Ir; F to 1 Ir (×3)"}}, "at_the_top": {"bonds_to_the_slab_Å": {"Ir1–Ir(s)": [2.4, 2.65], "F2–Ir(s)": [2.14], "F4–Ir(s)": [2.19], "F5–Ir(s)": [2.18]}, "own_bonds_Å": {"Ir1–F2": 2.14, "Ir1–F3": 1.91, "Ir1–F4": 2.02, "Ir1–F5": 2.01}, "bader_charge_e": -0.95, "bader_charges_e": {"Ir1": 1.26, "F2": -0.56, "F3": -0.52, "F4": -0.57, "F5": -0.57}, "work_function_eV": {"clean": 5.75, "with_it": 6.51}, "d_band_centre_of_the_bonded_atoms_when_clean_eV": -2.13, "largest_move_of_a_slab_atom_Å": 0.14, "wavenumbers_cm-1": "81i 60 92 106 135 139 154 178 227 267 309 351 451 460 585", "structure_Å": "Ir1 0.00 0.00 2.15; F2 -1.11 1.83 2.21; F3 0.54 -0.88 3.76; F4 1.70 1.08 2.17; F5 -1.77 -0.96 2.16; Ir(s) 0.61 -1.02 0.06; Ir(s) -0.82 1.49 0.11; Ir(s) 1.97 1.43 0.03; Ir(s) -2.22 -0.98 0.03"}}, "run_times": ["a search for a fragment's poses with the learned potential PET-MAD (101 atoms): 214 s on 16 vCPUs (AMD EPYC).", "a search for a step's saddles with the learned potential PET-MAD (101 atoms): 933 s on 16 vCPUs (AMD EPYC).", "rev-vdW-DF2 search for a saddle and its ends in our DFT code, with the learned potential PET-MAD choosing the steps (101 atoms): 1,155 s on 16 vCPUs (AMD EPYC).", "rev-vdW-DF2 relaxation of a slab in our DFT code (96 atoms): 58 s on 16 vCPUs (AMD EPYC).", "rev-vdW-DF2 single point on a slab in our DFT code, with a search for lower electronic states, 3 runs (96 to 101 atoms): 30 to 457 s each on 16 vCPUs (AMD EPYC).", "r²SCAN+rVV10 single point on a slab in our DFT code, with a search for lower electronic states, 2 runs (96 to 101 atoms): 206 to 235 s each on 16 vCPUs (AMD EPYC).", "optB88-vdW single point on a slab in our DFT code, with a search for lower electronic states, 2 runs (96 to 101 atoms): 52 to 70 s each on 16 vCPUs (AMD EPYC).", "RPBE single point on a slab in our DFT code, with a search for lower electronic states, 2 runs (96 to 101 atoms): 39 to 51 s each on 16 vCPUs (AMD EPYC).", "rev-vdW-DF2 force constants of an adsorbate by finite differences in our DFT code (101 atoms): 625 s on 16 vCPUs (AMD EPYC)."]}